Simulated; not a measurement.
{"formula": "Cu2Cr3AsS8", "space_group": "R-3m", "property": "magnetic moments under pressure", "method": {"name": "r²SCAN, from cells of slightly less and more volume with the shape and atoms relaxed, at 0 K", "program": "dft", "known_error": "In our tests of r²SCAN on three strongly magnetic metals, the net moment's fall with pressure was within 12% of the measured one in two of them, but three times too small in YFe₂, and in 29 crystals whose d ln m/d ln V was 1 or more, another meta-GGA found no magnetic order in half, and typically differed by a factor of two in the rest."}, "notes": ["The remaining notes are on the crystal's structure and ground state.", "Without a U, r²SCAN can turn an insulating sulfide or selenide with moments into a metal, as r²SCAN did GaV₄S₈ in our tests, though most such metals had no gap in HSE06 either.", "r²SCAN can give a metal moments that are too large, or that the real one lacks, and can choose the wrong order."], "caution": "The crystal's structure or ground state is in some doubt; see the notes after the results.", "values": {"log_moment_slope_with_log_volume": 0.71, "hydrostatic_bulk_modulus_GPa": 93.4}, "structure": {"cell": {"a": 6.96, "c": 17.375}, "sites": [["Cu", "6c", 0, 0, 0.3712], ["Cr", "9d", 0.5, 0, 0.5], ["As", "3a", 0, 0, 0], ["S", "6c", 0, 0, 0.2415], ["S", "18h", 0.1588, 0.8412, 0.088]], "relaxed_in": "r²SCAN", "starting_structure": "a guess, made by putting other elements into another crystal's structure, and relaxing or resizing it with learned potentials"}, "ground_state": {"method": "r²SCAN", "program": "dft", "energy_above_hull_meV_per_atom": 0, "magnetic_order": "ferromagnetic", "kind_of_order_is_decided_in_this_method": false}, "notes_on_the_results": {"notes": ["With 2% less and more volume (steps of 0.02 in ln V), and the shape and atoms relaxed, in the same magnetic order, the pressure changes by +1.95 and −1.78 GPa, which is a bulk modulus of 93.4 GPa. Each 1% of volume changes a by 0.36% and c by 0.27%.", "The integral of the spin density's size, which is 0.74 μB per atom, changes by −1.38% when squeezed and by +1.46% when stretched, so d ln m/d ln V is 0.71. The net moment changes by +0.032 and −0.041 μB per formula unit.", "The remaining notes are on the crystal's structure and ground state.", "The magnetic order is undecided, since the lowest states are too close to rank with confidence."]}, "run_times": {"this_property": ["r²SCAN relaxation in a fixed cell, 5 runs (14 atoms, 7×7×7 k-mesh, spin-polarised): from 15 s (1 step) to 29 s (4 steps) on 16 vCPUs, summing to 2.0 min."]}}